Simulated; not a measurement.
{"formula": "HfTa2Nb", "space_group": "Immm", "property": "orbital make-up of the electronic states", "method": {"name": "r²SCAN, with Löwdin's projections of the states", "program": "our DFT code", "known_error": "In our tests on 61 crystals, our DFT code and VASP agreed within 0.05 eV on a centre and 1 point on a share nine times in ten, but another choice of orbitals often changes a share by 10 to 60% of itself, and typically moves a centre by 0.1 eV, or by 0.3 for an early metal's d and 0.7 for a metal's p."}, "notes": ["Our DFT code projects the states on free atoms' orbitals, made orthogonal by Löwdin's method, and our own script averages over energy, so counts and shares are approximate.", "A shell's centre is the mean energy of the middle 80% of its filled states, over all its element's atoms, and its marks are the means around their 10% and 90% points. Its count includes its share of the bonds, so a formally empty shell has one too.", "Energies are from the Fermi level, and states are counted down to −17 eV. A shell may have gaps between its marks, so its centre is a mean and needn't be a level. Weight in a distant band can pull a mark far out, and the centre too.", "Densities of states are of both spins, and are converged to about 5%, except beside narrow peaks and in dips. Those at the Fermi level are averaged over about 0.1 eV, so beside a steep edge they take in its tail.", "The rest of the states lies in shells that aren't named, such as most elements' outer s, or in no orbital, as between the atoms. Most metals' empty p shells aren't projected on, so their neighbours' counts and shares take in part of that weight.", "These states are calculated without spin–orbit coupling, which would split Hf 5d and Ta 5d."], "values": {"filled_shells": {"Hf 5d": {"electrons_per_atom": 3.0, "centre_eV": -1.63, "lower_mark_eV": -3.6, "upper_mark_eV": -0.3}, "Ta 5d": {"electrons_per_atom": 4.0, "centre_eV": -1.56, "lower_mark_eV": -3.4, "upper_mark_eV": -0.3}, "Nb 4d": {"electrons_per_atom": 4.4, "centre_eV": -1.54, "lower_mark_eV": -3.5, "upper_mark_eV": -0.3}}, "states_at_the_fermi_level_per_eV_per_atom": 1.4, "mean_states_per_eV_per_atom_in_ranges_from_the_fermi_level": {"−1.5 to 0 eV": 1.6, "−0.3 to 0 eV": 1.57, "0 to 0.3 eV": 1.14, "0 to 1.5 eV": 0.72}, "shares_at_the_fermi_level_percent": {"Ta 5d": 43, "Nb 4d": 23, "Hf 5d": 18, "the rest": 16}, "states_at_the_fermi_level_per_eV_per_atom_of_its_element": {"Hf 5d": 1.02, "Ta 5d": 1.19, "Nb 4d": 1.29}}, "structure": {"cell": {"a": 3.354, "b": 4.805, "c": 9.402}, "sites": [["Hf", "2a", 0, 0, 0], ["Ta", "4j", 0.5, 0, 0.2633], ["Nb", "2c", 0.5, 0.5, 0]], "relaxed_in": "r²SCAN", "starting_structure": "a calculated one from the Alexandria database"}, "ground_state": {"method": "r²SCAN", "program": "our DFT code", "energy_above_hull_meV_per_atom": 74, "magnetic_order": "none"}, "notes_on_the_results": {"notes": ["Within 1.5 eV of the Fermi level the density of states, per eV and atom and averaged over about 0.1 eV, is highest (1.96) at −1.25 eV. It stays above half of that from −1.48 to +0.28 eV. Within 1.5 eV of the Fermi level it is lowest (0.27) at the upper end of that range."]}, "run_times": {"this_property": ["Our DFT code, r²SCAN single point with density of states (4 atoms, 11×11×11 k-mesh, 21×21×21 k-mesh for the density of states): 29 s on 16 vCPUs (AMD EPYC)."]}}